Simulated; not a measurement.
{"formula": "CsAgGa2Cl8", "space_group": "P-3", "property": "orbital make-up of the electronic states", "method": {"name": "r²SCAN+rVV10, with Löwdin's projections of the states", "program": "our DFT code", "known_error": "In our tests on 61 crystals, our DFT code and VASP agreed within 0.05 eV on a centre and 1 point on a share nine times in ten, but another choice of orbitals often changes a share by 10 to 60% of itself, and typically moves a centre by 0.1 eV, or by 0.3 for an early metal's d and 0.7 for a metal's p."}, "notes": ["Our DFT code projects the states on free atoms' orbitals, made orthogonal by Löwdin's method, and our own script averages over energy, so counts and shares are approximate.", "A shell's centre is the mean energy of the middle 80% of its filled states, over all its element's atoms, and its marks are the means around their 10% and 90% points. Its count includes its share of the bonds, so a formally empty shell has one too.", "Energies are from the valence-band top, and states are counted down to −12 eV, or −17 for Cs 5p, Ga 4s, Ga 4p and Cl 3p. A shell may have gaps between its marks, so its centre is a mean and needn't be a level. Weight in a distant band can pull a mark far out, and the centre too.", "The shares of the highest filled and the lowest empty state are means over any states that are degenerate with them. Those within 0.3 eV can differ, since a flatter band nearby can outweigh that state.", "The empty d shell of Cs isn't projected on, so the other atoms' shares take in part of that weight.", "These states are calculated without spin–orbit coupling, which would split Cs 5p.", "The remaining notes are on the crystal's structure and ground state.", "r²SCAN+rVV10 puts Cu's and Ag's filled d levels too high, so such a compound's gap is typically 1 to 2 eV too narrow, and can close."], "caution": "Some of these results are doubtful; see the notes after them.", "structure": {"cell": {"a": 6.381, "c": 9.211}, "sites": [["Cs", "1a", 0, 0, 0], ["Ag", "1b", 0, 0, 0.5], ["Ga", "2d", "1/3", "2/3", 0.2518], ["Cl", "2d", "1/3", "2/3", 0.0146], ["Cl", "6g", 0.0019, 0.3449, 0.3238]], "relaxed_in": "r²SCAN+rVV10", "starting_structure": "a calculated one from the Alexandria database"}, "values": {"filled_shells": {"Cs 5p": {"electrons_per_atom": 6.0, "centre_eV": -6.69, "lower_mark_eV": -6.7, "upper_mark_eV": -6.4}, "Ag 4d": {"electrons_per_atom": 9.9, "centre_eV": -1.37, "lower_mark_eV": -3.0, "upper_mark_eV": -0.1}, "Ga 4s": {"electrons_per_atom": 0.9, "centre_eV": -8.5, "lower_mark_eV": -15.4, "upper_mark_eV": -5.8}, "Ga 4p": {"electrons_per_atom": 1.5, "centre_eV": null, "lower_mark_eV": null, "upper_mark_eV": -2.7}, "Cl 3p": {"electrons_per_atom": 5.4, "centre_eV": -2.36, "lower_mark_eV": -4.5, "upper_mark_eV": -1.1}}, "shares_within_0.3_eV_of_the_valence_band_top_percent": {"Ag 4d": 54, "Cl 3p": 43, "Ga 4p": 1, "the rest": 2}, "shares_within_0.3_eV_of_the_conduction_band_bottom_percent": {"Ga 4s": 29, "Cl 3p": 21, "Ga 4p": 1, "the rest": 50}, "shares_of_the_highest_filled_state_percent": {"Ag 4d": 51, "Cl 3p": 48, "the rest": 1}, "shares_of_the_lowest_empty_state_percent": {"Ga 4s": 27, "Cl 3p": 18, "Ga 4p": 1, "the rest": 54}}, "ground_state": {"method": "r²SCAN+rVV10", "program": "our DFT code", "energy_above_hull_meV_per_atom": 0, "magnetic_order": "none"}, "notes_on_the_results": {"notes": ["Part of Ga 4p lies far down, among the s bands, which pull its lower mark down to −15.4 eV, and can pull its centre too, which comes out at −7.74 eV, so neither is given as a value.", "The highest energy at which Cs 5p holds most of the states is −6.59 eV, and the next band begins 0.45 eV above that.", "The rest of the states lies in shells that aren't named, such as most elements' outer s, or in no orbital, as between the atoms. At the conduction-band bottom it is so large that the named shells are a poor description. Most metals' empty p shells aren't projected on, so their neighbours' counts and shares take in part of that weight."]}, "run_times": {"this_property": ["Our DFT code, r²SCAN+rVV10 single point with density of states (12 atoms, 75 k-points, 600-point k-mesh for the density of states): 28 s on 16 vCPUs (Intel Xeon)."]}}